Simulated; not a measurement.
{"title": "On fluorinated monoclinic HfO₂(-111), with 18.3 F per nm², AlCl(CH₃)₂ hands one Cl to one Hf atom that has 1 already, and leaves with one of the surface's halogen atoms", "sort": "barrier of a ligand exchange", "process": "A model of a step in thermal atomic layer etching. Materials and reagents are varied systematically, so this pair needn't be a known or workable etch.", "equation": "F* + AlCl(CH₃)₂ → Cl* + AlF(CH₃)₂", "notation": "A star marks what is bound to the surface. Each gas is the one written molecule, though some would condense or form dimers, as those of Al and Ga do strongly.", "surface": "fluorinated monoclinic HfO₂(-111), with 18.3 F per nm². The reacting atom is one of the top Hf atoms, chosen for its bonds to F. Before any exchange it has 5 F and 3 O as neighbours, of which 1 F is terminal. Only paths that hand the ligand to that atom were searched. It already carries 1 Cl in place of as many of the surface's F, in the lowest form that a search with the potential and DFT's relaxations found.", "series": [{"series": "On fluorides and fluorinated surfaces, AlCl(CH₃)₂ hands one Cl to a metal atom that has 1 already, and leaves with one of the surface's halogen atoms", "what_changes": "the surface", "here": "fluorinated monoclinic HfO₂(-111), with 18.3 F per nm²"}, {"series": "On fluorinated monoclinic HfO₂(-111), with 18.3 F per nm², a reagent hands one Cl to one Hf atom that has 1 already, and leaves with one of the surface's halogen atoms", "what_changes": "the reagent", "here": "AlCl(CH₃)₂"}, {"series": "On fluorinated monoclinic HfO₂(-111), with 18.3 F per nm², AlCl(CH₃)₂ hands one Cl after another to one Hf atom", "what_changes": "the number that the atom has already", "here": 1}], "method": {"slab": "The slab was cut from the bulk crystal, with 3 trilayers, of which the lowest is held. Some of the top layer's O were each exchanged for two F, at places that were sought with the learned potential PET-MAD and ranked in r²SCAN+rVV10. That layer is an oxyfluoride, with about a quarter of the F below the surface. Its back has the same ending, which is held too. For this record DFT relaxed all but the 48 held atoms of the slab's 132 (Hf₃₆O₄₈ClF₄₇), in a periodic cell of 11.87 by 12.09 Å at 114° (1.31 nm²) that is 27.5 Å high.", "dft": "Plane-wave PAW DFT, with a cutoff of 570 eV (around which the plane waves fade out), the Γ point alone, Gaussian smearing of 0.02 eV and a dipole correction. Each gas is one molecule in a box, at the same cutoff. Structures were converged on r²SCAN+rVV10's own forces, to 0.03 eV/Å unless a doubt says otherwise, by our optimiser, in which a learned potential only chooses the next point. Each energy is then a single point with a search for lower electronic states, magnetic ones included. The values in HSE06-D3(BJ), rev-vdW-DF2, RPBE and ωB97M-V are such single points on r²SCAN+rVV10's structures, and not those methods' own minima or saddles. RPBE has no dispersion term, so can put a state that dispersion binds, as it does a large adsorbed molecule, far too high.", "search": "Paths were searched with the potential PET-MAD (PET-MAD-S 1.6, learned from r²SCAN without spin), with D3(BJ) added. From 16 choices of reacting atoms it relaxed 287 poses with the bonds half made, tried to climb from 44 of them to saddles, and drove the bonds from 20 other starts, and found 22 paths, repeats included. The choices were of these sorts: Al goes to a terminal F that isn't bonded to that Hf atom; Al goes to a bridging F of the same Hf atom; Al goes to a bridging F that isn't bonded to that Hf atom. 3 of the lowest paths were then tried in DFT. The record gives one that runs downhill from the gas if there is one, and otherwise the lowest, preferring those without side reactions. Each saddle has a negative curvature in DFT, and was followed down on both sides. A lower path, or another reaction altogether, may exist. Any barrier between the gas and the path's start wasn't searched for in DFT. Where a path's products lie above its saddle, it was ranked mostly by their energy in the potential. The potential also searched for deeper bound states, from about 30 starts in which the ligand had already passed.", "zero_point_terms": "They are harmonic, from the vibrations of 14 atoms at and around the reacting bonds, with all the others held.", "warnings": "The optimiser's points go through the program's interface for dynamics, which can warn of a trajectory's energy whenever the search jumps to an unrelated structure. A real change of electronic state at a given structure shows against its single point, and is then listed as a doubt."}, "known_errors": ["This sort missed our check against the temperatures at which chlorosilanes begin to exchange Cl for F on fluoride powders, which tests only an order. Over 14 cases, the path's highest point over the free reagent in r²SCAN+rVV10 put 16 of 22 like pairs (73%) in the measured order, where the mark was 75% and chance gives 50%. No other reagent or sort of surface was tested. Si(CH₃)₄, which doesn't react, lay above SiCl₄ on 5 of the 5 fluorides that have both values, where the mark was 5 of 6. No single step's measured barrier was found.", "A search with twice the effort and another seed led DFT to a highest saddle or a product over 0.1 eV lower in 8 of 28 repeated cases (by up to 1.19 eV), and to another sort of outcome in 3. On bare oxides alone, it found a lower one in 4 of 7. A finer k-mesh changed 14 cases' energies by 0.003 eV on average (0.4% of their mean size), and by at most 0.01.", "Molecules and crystals passed our check of the changes between like cases, against measured or tabulated enthalpies, which include the vibrations that these energies lack. r²SCAN+rVV10's mean errors, with their shares of the enthalpies' mean size, were 0.17 eV (5%) for 19 sublimations of halides, 0.10 eV (9%) for 13 gaseous dimers and adducts, 0.31 eV (33%) for 9 gas reactions that each exchange two to four F for Cl (half of it from InF₃ alone) and 0.33 eV (35%) for 4 reactions that form gaseous acetylacetonates. In the first two groups its values mostly lie above the enthalpies. On r²SCAN+rVV10's structures the four shares were 4, 8, 50 and 52% in HSE06-D3(BJ); 11, 10, 39 and 46% in rev-vdW-DF2; 43, 42, 41 and 53% in RPBE; 4, 5, 35 and 24% in ωB97M-V.", "Energies are electronic ones, extrapolated to no smearing, with no zero-point, thermal or entropy terms and no spin–orbit coupling. They hold for this slab and coverage, and the slab's size wasn't varied for this case."], "doubts": ["Some of these results are doubtful; see the notes after them."], "reacting_bonds": {"site_and_mechanism": "Al goes to a bridging F that isn't bonded to that Hf atom", "bonds_to_form": ["Cl134–Hf112", "Al133–F125"], "bonds_to_break": ["Al133–Cl134"]}, "outcome": "One saddle was found on the path. This path's largest rise is from the path's start to the products apart. Off this path, a larger rise is the leaving molecule's desorption (with any later settling of the surface), after the exchange, from the most strongly bound state that a separate search found.", "values": [{"quantity": "barrier", "definition": "The energy of the saddle less that of the path's start.", "eV": {"r²SCAN+rVV10": 0.81, "HSE06-D3(BJ)": 0.88, "rev-vdW-DF2": 0.81, "RPBE": 1.05, "ωB97M-V": 0.76}, "agreement": "The slab's 4 methods with dispersion span 0.12 eV, or 15% of r²SCAN+rVV10's value.", "zero_point_term_to_add_eV": {"r²SCAN+rVV10": 0.0}}, {"quantity": "saddle's energy from the gas", "definition": "The energy of the saddle less that of the reactants apart. It's negative where the saddle lies below the gas's level.", "eV": {"r²SCAN+rVV10": -0.64, "HSE06-D3(BJ)": -0.65, "rev-vdW-DF2": -0.34, "RPBE": 1.02, "ωB97M-V": -0.72}, "agreement": "The slab's 4 methods with dispersion agree on the sign, and span 0.38 eV, or 59% of r²SCAN+rVV10's value. RPBE, without dispersion, has the opposite sign to r²SCAN+rVV10.", "zero_point_term_to_add_eV": {"r²SCAN+rVV10": 0.06}}, {"quantity": "reverse barrier", "definition": "The energy of the saddle less that of the path's end.", "eV": {"r²SCAN+rVV10": 0.23, "HSE06-D3(BJ)": 0.26, "rev-vdW-DF2": 0.23, "RPBE": 0.25, "ωB97M-V": 0.19}, "agreement": "The slab's 4 methods with dispersion span 0.07 eV, or 30% of r²SCAN+rVV10's value.", "zero_point_term_to_add_eV": {"r²SCAN+rVV10": -0.01}}, {"quantity": "largest rise", "definition": "Each method's own largest rise from one state to a later one, between the reactants and the products, among the path's states that it calculated. In r²SCAN+rVV10 it's from the path's start to the products apart.", "eV": {"r²SCAN+rVV10": 1.55, "HSE06-D3(BJ)": 1.52, "rev-vdW-DF2": 1.22, "RPBE": 1.05, "ωB97M-V": 1.57}, "agreement": "The slab's 4 methods with dispersion span 0.35 eV, or 23% of r²SCAN+rVV10's value.", "zero_point_term_to_add_eV": {"r²SCAN+rVV10": -0.07}}, {"quantity": "adsorption energy", "definition": "The energy of the path's start less that of the reactants apart. It's negative where the gas binds. That state is a chemically bound adduct, with Al133–F130 formed. Only places near the reacting sites were searched.", "eV": {"r²SCAN+rVV10": -1.45, "HSE06-D3(BJ)": -1.53, "rev-vdW-DF2": -1.15, "RPBE": -0.03, "ωB97M-V": -1.48}, "agreement": "The slab's 4 methods with dispersion agree on the sign, and span 0.38 eV, or 26% of r²SCAN+rVV10's value.", "zero_point_term_to_add_eV": {"r²SCAN+rVV10": 0.06}}, {"quantity": "reaction energy", "definition": "The energy of the products apart less that of the reactants apart. It's negative where the step releases energy. The surface after was relaxed from this path's end, and may not be in its lowest form.", "eV": {"r²SCAN+rVV10": 0.1, "HSE06-D3(BJ)": -0.01, "rev-vdW-DF2": 0.07, "RPBE": 0.24, "ωB97M-V": 0.09}, "agreement": "The slab's 4 methods with dispersion lie on both sides of zero, and span 0.11 eV. RPBE, without dispersion, has the same sign as r²SCAN+rVV10.", "zero_point_term_to_add_eV": {"r²SCAN+rVV10": -0.01}}, {"quantity": "reaction energy before anything leaves", "definition": "The energy of the path's end less that of the reactants apart.", "eV": {"r²SCAN+rVV10": -0.86, "HSE06-D3(BJ)": -0.91, "rev-vdW-DF2": -0.57, "RPBE": 0.77, "ωB97M-V": -0.92}, "agreement": "The slab's 4 methods with dispersion agree on the sign, and span 0.35 eV, or 41% of r²SCAN+rVV10's value. RPBE, without dispersion, has the opposite sign to r²SCAN+rVV10.", "zero_point_term_to_add_eV": {"r²SCAN+rVV10": 0.07}}, {"quantity": "desorption energy of what leaves", "definition": "The energy of the products apart less that of the path's end. It includes the surface's relaxation afterwards, and no barrier to it was searched for.", "eV": {"r²SCAN+rVV10": 0.97, "HSE06-D3(BJ)": 0.9, "rev-vdW-DF2": 0.64, "RPBE": -0.53, "ωB97M-V": 1.01}, "agreement": "The slab's 4 methods with dispersion agree on the sign, and span 0.37 eV, or 38% of r²SCAN+rVV10's value. RPBE, without dispersion, has the opposite sign to r²SCAN+rVV10.", "zero_point_term_to_add_eV": {"r²SCAN+rVV10": -0.08}}, {"quantity": "energy of the deepest bound state that a separate search found", "definition": "From the reactants apart. The potential proposed it, and DFT relaxed it. The way into it wasn't calculated. In it the exchange is done, and the molecule that is to leave is still adsorbed. It has the bonds Hf103–F125 2.10, Hf104–Cl134 2.36, F125–Al133 1.82, F129–Al133 1.87, Al133–C135 1.93 and Al133–C139 1.93 Å.", "eV": {"r²SCAN+rVV10": -1.92, "HSE06-D3(BJ)": -2.04, "rev-vdW-DF2": -1.57, "RPBE": -0.29, "ωB97M-V": -1.94}, "agreement": "The slab's 4 methods with dispersion agree on the sign, and span 0.47 eV, or 24% of r²SCAN+rVV10's value. RPBE, without dispersion, has the same sign as r²SCAN+rVV10."}, {"quantity": "rise from that state", "definition": "The energy of the leaving gas and the surface after the step, less that state's. It is the leaving molecule's desorption (with any later settling of the surface), after the exchange, from the most strongly bound state that a separate search found. It matters only if the molecule reaches that state. The other values count from the path's own states.", "eV": {"r²SCAN+rVV10": 2.02, "HSE06-D3(BJ)": 2.03, "rev-vdW-DF2": 1.64, "RPBE": 0.53, "ωB97M-V": 2.03}, "agreement": "The slab's 4 methods with dispersion span 0.39 eV, or 19% of r²SCAN+rVV10's value."}], "notes": ["Once the gas had left, the ligand moved to another atom, from Hf112 to Hf104.", "No rate is given, since the barrier or the vibrations that were calculated don't support one."], "states": {"about": "All of these are r²SCAN+rVV10's, unless a key names another method. An atom's number is its place in the cell, and a bonded neighbour is any atom within about 1.3 times the sum of the covalent radii, which at a saddle can be a mere contact. Energies count from the surface before the step, with any arriving gas far away. An imaginary wavenumber is from DFT's curvature along a direction that the optimiser's model gave, so its size is a lower limit. A slab's gap and edges are those of the whole thin slab at its k-points, surface states and underside included, so they aren't the material's own. Where a molecule has no bound empty level, its LUMO is a state of its box. The dipole is the whole cell's, and is positive where its positive end is on top.", "in_order": [{"state": "the surface before the step", "is": "a minimum", "bonded_neighbours_Å": {"Hf112": "O109 2.01, O89 2.15, O86 2.18, F102 2.18, F119 2.20, F122 2.36, F116 2.40, Cl132 2.35", "F125": "Hf104 2.00, Hf106 2.37"}, "bader_charges_e": {"Hf112": 2.73, "F125": -0.72}, "gap_eV": {"r²SCAN+rVV10": 4.05, "HSE06-D3(BJ)": 5.04}, "band_edges_from_the_vacuum_eV": {"r²SCAN+rVV10": {"highest_filled": -8.57, "lowest_empty": -4.52}, "HSE06-D3(BJ)": {"highest_filled": -9.24, "lowest_empty": -4.2}}, "dipole_e_Å": 0.0}, {"state": "the arriving gas", "is": "a molecule of AlC₂H₆Cl", "lengths_Å": {"Al133–Cl134": 2.11}, "bonded_neighbours_Å": {"Al133": "C139 1.94, C135 1.94, Cl134 2.11", "Cl134": "Al133 2.11"}, "bader_charges_e": {"Al133": 2.36, "Cl134": -0.85}, "homo_lumo_gap_eV": {"r²SCAN+rVV10": 5.82, "HSE06-D3(BJ)": 6.49}}, {"state": "the path's start", "is": "a minimum", "energy_eV": -1.45, "lengths_Å": {"Cl134–Hf112": 4.43, "Al133–F125": 3.31, "Al133–Cl134": 2.32}, "bonded_neighbours_Å": {"Hf112": "O109 2.00, O89 2.16, O86 2.17, F102 2.16, F119 2.19, F116 2.34, F122 2.48, Cl132 2.34", "F125": "Hf104 2.05, Hf106 2.15", "Al133": "F130 1.85, C135 1.93, C139 1.94, Cl134 2.32", "Cl134": "Al133 2.32, Hf104 2.65"}, "bader_charges_e": {"Hf112": 2.73, "F125": -0.73, "Al133": 2.42, "Cl134": -0.74, "sum over the atoms from the gas": 0.18}, "gap_eV": {"r²SCAN+rVV10": 2.63, "HSE06-D3(BJ)": 3.59}, "dipole_e_Å": 0.1, "other_bonds_since_the_reactants": "Hf104–Cl134 and F130–Al133 formed, and Hf107–F124 parted"}, {"state": "the saddle", "is": "a saddle", "energy_eV": -0.64, "lengths_Å": {"Cl134–Hf112": 3.3, "Al133–F125": 1.98, "Al133–Cl134": 2.94}, "angles_deg": {"Al133–Cl134–Hf112": 149, "Cl134–Al133–F125": 61}, "imaginary_wavenumber_per_cm": 66, "bonded_neighbours_Å": {"Hf112": "O109 2.03, O89 2.16, O86 2.24, F119 2.18, F102 2.18, F122 2.23, F116 2.46, Cl132 2.37", "F125": "Al133 1.98, Hf104 2.22, Hf106 2.34", "Al133": "F130 1.86, F125 1.98, C135 1.93, C139 1.94", "Cl134": "Hf104 2.49"}, "bader_charges_e": {"Hf112": 2.75, "F125": -0.84, "Al133": 2.44, "Cl134": -0.66}, "gap_eV": {"r²SCAN+rVV10": 2.73, "HSE06-D3(BJ)": 3.69}, "dipole_e_Å": 0.19, "other_bonds_since_the_reactants": "Hf104–Cl134 and F130–Al133 formed"}, {"state": "the path's end", "is": "a minimum", "energy_eV": -0.86, "lengths_Å": {"Cl134–Hf112": 2.6, "Al133–F125": 1.83, "Al133–Cl134": 3.56}, "bonded_neighbours_Å": {"Hf112": "O109 2.08, O89 2.25, O86 2.29, F119 2.18, F122 2.21, F102 2.25, F116 2.71, Cl132 2.39, Cl134 2.60", "F125": "Al133 1.83, Hf104 2.16", "Al133": "F125 1.83, F130 1.84, C135 1.93, C139 1.94", "Cl134": "Hf104 2.58, Hf112 2.60"}, "bader_charges_e": {"Hf112": 2.71, "F125": -0.85, "Al133": 2.46, "Cl134": -0.6}, "gap_eV": {"r²SCAN+rVV10": 2.78, "HSE06-D3(BJ)": 3.76}, "dipole_e_Å": 0.2, "other_bonds_since_the_reactants": "Hf104–Cl134 and F130–Al133 formed, and Hf106–F125 parted"}, {"state": "the surface after the step", "is": "a minimum", "lengths_Å": {"Cl134–Hf112": 4.2}, "bonded_neighbours_Å": {"Hf112": "O109 1.99, O89 2.14, O86 2.21, F102 2.16, F119 2.19, F116 2.38, F122 2.41, Cl132 2.35", "Cl134": "Hf104 2.36"}, "bader_charges_e": {"Hf112": 2.73, "Cl134": -0.6}, "gap_eV": {"r²SCAN+rVV10": 3.98, "HSE06-D3(BJ)": 4.97}, "band_edges_from_the_vacuum_eV": {"r²SCAN+rVV10": {"highest_filled": -8.65, "lowest_empty": -4.67}, "HSE06-D3(BJ)": {"highest_filled": -9.33, "lowest_empty": -4.36}}, "dipole_e_Å": -0.1, "other_bonds_since_the_reactants": "Hf104–Cl134 formed"}, {"state": "the leaving gas", "is": "a molecule of AlC₂H₆F", "lengths_Å": {"Al133–F125": 1.66}, "bonded_neighbours_Å": {"F125": "Al133 1.66", "Al133": "F125 1.66, C135 1.94, C139 1.94"}, "bader_charges_e": {"F125": -0.89, "Al133": 2.41}, "homo_lumo_gap_eV": {"r²SCAN+rVV10": 6.15, "HSE06-D3(BJ)": 6.69}}]}, "structures": {"about": "Positions in Å of the reacting groups and the atoms that hold them, with the vacuum along +z. The minima and saddles are r²SCAN+rVV10's. The slab is periodic in its plane, so two bonded atoms may be printed a cell apart.", "the path's start": "Hf104 5.17 10.69 14.75; Hf106 8.28 9.27 14.71; Hf112 5.55 14.39 15.04; F125 6.75 10.16 15.95; F130 5.23 7.70 16.83; Al133 4.96 8.74 18.34; Cl134 4.41 10.74 17.29; C135 6.70 8.95 19.16; H136 7.13 7.98 19.44; H137 7.42 9.44 18.50; H138 6.64 9.55 20.07; C139 3.30 8.10 19.11; H140 2.98 8.75 19.93; H141 2.49 8.08 18.38; H142 3.40 7.09 19.51", "the saddle": "Hf104 5.05 10.73 14.79; Hf106 8.21 9.18 14.71; Hf112 5.46 14.32 15.08; F125 6.46 9.72 16.18; F130 5.38 7.56 16.83; Al133 5.80 9.02 17.91; Cl134 5.02 11.72 17.08; C135 7.45 8.90 18.90; H136 7.84 7.87 18.90; H137 8.24 9.53 18.49; H138 7.30 9.18 19.94; C139 4.03 9.19 18.69; H140 3.99 10.01 19.42; H141 3.22 9.36 17.98; H142 3.80 8.26 19.23", "the path's end": "Hf104 4.99 10.72 14.79; Hf106 8.28 9.21 14.59; Hf112 5.46 14.20 15.19; F125 6.02 9.76 16.43; F130 5.16 7.44 16.91; Al133 5.60 8.87 17.97; Cl134 5.27 12.23 16.87; C135 7.20 8.50 19.00; H136 7.61 7.52 18.78; H137 7.99 9.23 18.78; H138 7.01 8.55 20.08; C139 3.91 9.54 18.65; H140 4.05 10.40 19.30; H141 3.19 9.84 17.89; H142 3.43 8.76 19.25", "the deeper bound state": "O86 -0.25 2.61 13.33; O89 -2.93 3.80 13.57; F102 -0.08 4.97 14.47; Hf103 4.48 3.28 14.74; Hf104 -1.92 -0.36 14.70; O109 -2.25 1.57 14.76; Hf112 -1.42 3.36 15.07; F116 -2.41 5.49 15.40; F119 0.38 2.28 15.66; F122 -3.54 3.41 15.84; F125 3.83 3.60 16.70; F129 1.65 4.66 16.29; Cl132 -1.20 3.74 17.39; Al133 2.48 4.05 17.84; Cl134 -0.97 -0.44 16.86; C135 2.89 5.64 18.86; H136 3.77 6.18 18.50; H137 2.06 6.34 18.82; H138 3.06 5.40 19.91; C139 1.85 2.36 18.52; H140 1.52 1.63 17.78; H141 2.67 1.89 19.08; H142 1.02 2.48 19.23"}, "notes_on_the_results": {"doubts": ["DFT also converged a saddle 0.71 eV lower, on a proposed path that it didn't follow. That may belong to only a part of the step or lead to a poorer product, or the barrier may be that much lower."]}, "run_times": ["search for low forms with the learned potential PET-MAD and D3(BJ), 2 runs (132 atoms): 1,632 to 2,931 s each on 16 vCPUs (AMD EPYC).", "r²SCAN+rVV10 relaxation, with the learned potential PET-MAD choosing the steps, 16 runs (132 to 142 atoms): 49 to 307 s each on 16 vCPUs (AMD EPYC, Intel Xeon).", "r²SCAN+rVV10 single point, with a search for lower electronic states, 19 runs (132 to 142 atoms): 122 to 427 s each on 16 vCPUs (AMD EPYC, Intel Xeon, Intel Xeon 6975P-C).", "search for a molecule's low forms with the learned potential OrbMol-v2, 2 runs (10 atoms): 18 to 21 s each on 8 vCPUs (AMD EPYC).", "search for the step's paths with the learned potential PET-MAD and D3(BJ) (142 atoms): 8,470 s on 16 vCPUs (Intel Xeon).", "r²SCAN+rVV10 relaxation of a molecule in the DFT code, with the learned potential PET-MAD choosing the steps, 3 runs (10 atoms): 19 to 33 s each on 8 vCPUs (AMD EPYC).", "r²SCAN+rVV10 single point of a molecule in the DFT code, with a search for lower electronic states, 5 runs (10 atoms): 26 to 54 s each on 8 vCPUs (AMD EPYC).", "r²SCAN+rVV10 search for saddles and their ends in the DFT code, with the learned potential PET-MAD choosing the steps (142 atoms): 2,356 s on 16 vCPUs (Intel Xeon).", "rev-vdW-DF2 single point of a molecule in the DFT code, with a search for lower electronic states, 4 runs (10 atoms): 18 to 37 s each on 8 vCPUs (AMD EPYC).", "RPBE single point of a molecule in the DFT code, with a search for lower electronic states, 4 runs (10 atoms): 11 to 16 s each on 8 vCPUs (AMD EPYC).", "HSE06-D3(BJ) single point of a molecule in the DFT code, with a search for lower electronic states, 4 runs (10 atoms): 29 to 37 s each on 8 vCPUs (AMD EPYC).", "ωB97M-V single point of a molecule in the DFT code, with a search for lower electronic states, 2 runs (10 atoms): 50 to 77 s each on 8 vCPUs (AMD EPYC).", "rev-vdW-DF2 single point, with a search for lower electronic states, 5 runs (132 to 142 atoms): 61 to 190 s each on 16 vCPUs (AMD EPYC, Intel Xeon).", "RPBE single point, with a search for lower electronic states, 5 runs (132 to 142 atoms): 55 to 91 s each on 16 vCPUs (AMD EPYC).", "HSE06-D3(BJ) single point, with a search for lower electronic states, 2 runs (132 atoms): 21 to 24 s each on one H200.", "ωB97M-V single point, with a search for lower electronic states, 3 runs (132 atoms): 52 to 58 s each on one H200.", "rev-vdW-DF2 single points on 4 structures in the DFT code, with a search for lower electronic states (142 atoms): 373 s on 16 vCPUs (AMD EPYC).", "RPBE single points on 4 structures in the DFT code, with a search for lower electronic states (142 atoms): 503 s on 16 vCPUs (Intel Xeon).", "HSE06-D3(BJ) single points on 4 structures in the DFT code, with a search for lower electronic states (142 atoms): 100 s on one H100.", "ωB97M-V single points on 4 structures in the DFT code, with a search for lower electronic states (142 atoms): 251 s on one H100.", "r²SCAN+rVV10 force constants by finite differences in the DFT code, 5 runs (132 to 142 atoms): 533 to 1,979 s each on 16 vCPUs (AMD EPYC, Intel Xeon, Intel Xeon 6975P-C).", "r²SCAN+rVV10 force constants by finite differences in the DFT code, 2 runs (10 atoms): 241 to 261 s each on 8 vCPUs (AMD EPYC).", "search for bound states with the learned potential PET-MAD and D3(BJ) (142 atoms): 410 s on 16 vCPUs (AMD EPYC).", "HSE06-D3(BJ) single point, with a search for lower electronic states, 3 runs (132 to 142 atoms): 23 to 28 s each on one H100.", "ωB97M-V single point, with a search for lower electronic states, 2 runs (132 to 142 atoms): 56 to 61 s each on one H100.", "r²SCAN+rVV10 relaxation of a molecule in the DFT code, with the learned potential OrbMol-v2 choosing the steps, 2 runs (10 atoms): 19 to 28 s each on 16 vCPUs (AMD EPYC).", "a run of the DFT code that needed more memory, 2 runs (10 atoms): 33 to 49 s each on 8 vCPUs (AMD EPYC).", "ωB97M-V single point of a molecule in the DFT code, with a search for lower electronic states, 2 runs (10 atoms): 17 to 19 s each on one H200."]}